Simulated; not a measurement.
{"formula": "Rb2AgU2S6", "space_group": "C2/m", "property": "relaxed structure and formation energy", "method": {"name": "r²SCAN+rVV10", "program": "dft", "known_error": "On compounds of Pa to Cm in our tests, with or without rVV10, it missed over 50 measured formation enthalpies by 0.07 to 0.08 eV per atom and 147 volumes by 2.2% on average. Its competing phases and elements may have used any of our builds. Put on one zero, their energies agreed within 0.13 meV per atom in nine of ten, but about one magnetic run in fifty ended in another state."}, "notes": ["A learned potential took the relaxation's first steps, and DFT finished it. No distortion of lower symmetry was looked for, except any that an order of spins or orbitals brings, so the crystal may be unstable against one.", "The values with spin–orbit coupling rest on a further run, with no atom moved and the spins started along c. All the others leave it out. With Pa to Cm we haven't tested the coupling's effect on the formation energy against measurement, and it can differ much between functionals and between programs.", "The hull is built from a list of measured and predicted phases of these elements, in the same method. Most of those were relaxed by a learned potential and then loosely by DFT, which in a few left the potential's cell as it was.", "In our tests the cohesive energies of 22 transition metals missed by 0.4 eV per atom on average, and a compound carries its elements' errors in proportion.", "In our tests the cohesive energies of Th to Cm missed by up to 1 eV per atom.", "A label such as S1 counts that element's sites, in the structure's order.", "The formation energy is relative to bcc Rb, fcc Ag, α-U and orthorhombic S₈.", "Our list of phases has no other structure of this formula, so none was compared.", "A partly filled 5f shell has several states in r²SCAN, and a calculation can end in one that is up to 0.1 eV per atom above the lowest, with another gap and another ranking of the magnetic orders.", "The moments on uranium are the spins alone, without the orbital moment, which opposes the spin and is usually as large or larger. The real moments on uranium, and their order, may be quite different, or they may vanish.", "Uranium has no stable isotope, so this crystal is radioactive.", "With spin–orbit coupling a gap in r²SCAN+rVV10 is usually too narrow, so it needn't be nearer the real one than the gap without.", "r²SCAN+rVV10 can choose the wrong magnetic order, or give one to a crystal that really has none."], "caution": "Some of these results are doubtful; see the notes after them.", "values": {"formation_energy_eV_per_atom": -1.465, "energy_above_hull_meV_per_atom": 42, "cohesive_energy_eV_per_atom": 4.67, "band_gap_eV": 0.14, "gap_is_direct": true, "least_direct_gap_eV": 0.14, "density_g_per_cm3": 4.97, "volume_Å3_per_atom": 28.79, "magnetic_order": "ferromagnetic", "kind_of_order_is_decided_in_this_method": false, "net_moment_μB_per_formula_unit": 3.0, "formation_energy_with_spin_orbit_eV_per_atom": -1.478, "band_gap_with_spin_orbit_eV": 0.0, "dimensions_of_bonding": 3, "is_polar": false, "nearest_neighbours_Å": {"U–S": 2.65, "Ag–S": 2.78, "Rb–S": 3.28}, "neighbours": {"Rb": "6 S (2 at 3.28, 2 at 3.32 and 2 at 3.33 Å)", "Ag": "6 S (2 at 2.78 and 4 at 2.90 Å) [AgS₆ octahedron, angles 83 to 97°]", "U": "6 S (2 at 2.65 and 4 at 2.67 Å) [US₆ octahedron, angles 83 to 94°]", "S1": "2 U at 2.67 Å, 1 Ag at 2.78 Å and 2 Rb at 3.33 Å", "S2": "2 U at 2.65 and 2.67 Å, 1 Ag at 2.90 Å and 2 Rb at 3.28 and 3.32 Å"}, "shortest_distances_of_other_pairs_Å": {"Rb–Rb": 3.72, "Ag–U": 3.94, "U–U": 3.97}, "lowest_mixture_of_other_formulas": [{"formula": "RbAgUS3", "space_group": "Cmcm", "share_of_atoms": 0.545, "formation_energy_eV_per_atom": -1.4, "structure_is_from": "the Materials Project"}, {"formula": "RbUS3", "space_group": "Pm-3m", "share_of_atoms": 0.455, "formation_energy_eV_per_atom": -1.635, "structure_is_from": "Alexandria"}], "energy_above_that_mixture_meV_per_atom": 42}, "structure": {"cell": {"a": 6.804, "b": 12.046, "c": 7.993, "beta": 104.84}, "sites": [["Rb", "4g", 0, 0.1543, 0], ["Ag", "2c", 0, 0, 0.5], ["U", "4h", 0, 0.3349, 0.5], ["S", "4i", 0.2918, 0, 0.3119], ["S", "8j", 0.2356, 0.1807, 0.6914]], "relaxed_in": "r²SCAN+rVV10", "before_relaxation": {"source": "a calculated one from the Alexandria database", "space_group": "C2/m", "cell": {"a": 6.749, "b": 12.381, "c": 8.106, "beta": 104.42}, "sites": [["Rb", "4g", 0, 0.1527, 0], ["Ag", "2c", 0, 0, 0.5], ["U", "4h", 0, 0.3367, 0.5], ["S", "4i", 0.2852, 0, 0.3212], ["S", "8j", 0.2377, 0.1874, 0.6906]]}}, "notes_on_the_results": {"notes": ["Through its 6 S, Ag shares edges with 6 U. Through its 6 S, U shares edges with 3 Ag and 3 U. That count leaves out Rb.", "The magnetic order is undecided, since an order that lay near or below parallel spins in rougher runs has no final run on this structure.", "A distortion to a lower symmetry shifts atoms by up to 0.01 Å, which is averaged out in the structure that is given.", "The band gap is direct, at the zone-boundary point k = (0.5, 0.5, 0). Both edges of the gap belong to the majority spin. The conduction bands are as low at the zone-boundary point k = (0.5, 0.5, −0.5), to within 0.01 eV. r²SCAN puts the filled 5f levels of uranium too high and the empty ones too low, so the real gap may be much wider than r²SCAN's. Here k is in the reciprocal axes of the conventional cell.", "With spin–orbit coupling any gap is at most 0.02 eV."]}, "run_times": {"relaxation_and_ground_state": ["The learned potential PET-OMat, first guess at the structure, which DFT may not use (11 atoms): 10 s on 4 vCPUs (AMD EPYC).", "r²SCAN+rVV10 single point (11 atoms, 30 k-points, spin-polarised): 1.7 min on 4 vCPUs (Intel Xeon).", "r²SCAN+rVV10 single point, 6 runs (spin-polarised): from 31 s (11 atoms, 120 k-points, light settings) to 2.2 min (11 atoms, 320 k-points) on 16 vCPUs (Intel Xeon), summing to 6.3 min.", "r²SCAN+rVV10 relaxation, 6 runs (spin-polarised): from 65 s (11 atoms, 120 k-points, 2 steps) to 16 min (44 atoms, 80 k-points, 2 steps) on 16 vCPUs (Intel Xeon), summing to 37 min.", "r²SCAN+rVV10 single point (11 atoms, 100 k-points, light settings): 25 s on 4 vCPUs (Intel Xeon).", "r²SCAN+rVV10 single point, 18 runs (spin-polarised): from 28 s (11 atoms, 100 k-points, light settings) to 3.0 min (44 atoms, 80 k-points) on 16 vCPUs (Intel Xeon), summing to 21 min.", "r²SCAN+rVV10 single point with band energies, 3 runs (11 atoms, spin-polarised): from 13 s (48 k-points, bands at 17 k-points) to 71 s (140 k-points, bands at 199 k-points) on 16 vCPUs (Intel Xeon), summing to 2.1 min.", "r²SCAN+rVV10+SOC single point with band energies (11 atoms, 48 k-points, bands at 17 k-points): 47 s on 16 vCPUs (Intel Xeon).", "Together these used 18 vCPU-hours."]}}